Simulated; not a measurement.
{"formula": "Na2Ti6O13", "space_group": "C2/m", "property": "electric field gradients and quadrupole couplings", "method": {"name": "r²SCAN", "program": "dft", "known_error": "In our tests on 74 crystals, 83 quadrupole couplings of various elements lay typically 10% from the measured ones, and within 25% four times in five, though small ones can be far off."}, "notes": ["The gradients are for atoms at rest. Vzz is the tensor's principal value of largest size. A coupling is the size of eQVzz/h, for the isotope's tabulated quadrupole moment Q (Stone, IAEA, INDC(NDS)-0833, 2021). A site's number counts its element's sites in the structure's order.", "The remaining notes are on the crystal's structure and ground state.", "In a wide-gap oxide of Ti, V, Nb, Ta, Mo or W, the gap in r²SCAN is typically 0 to 15% below the measured edge of absorption, by our tests."], "caution": "Some of these results are doubtful; see the notes after them.", "values": {"sites": {"Na": {"Vzz_1e21_V_per_m2": 1.16, "asymmetry": 0.7, "Vzz_axis": "at 81° to its shortest bond (to O)", "isotope": "23Na", "quadrupole_coupling_size_MHz": 2.91, "highest_NQR_line_MHz": 1.57}, "Ti1": {"Vzz_1e21_V_per_m2": -1.55, "asymmetry": 0.82, "isotope": "49Ti", "quadrupole_coupling_size_MHz": 9.28, "highest_NQR_line_MHz": 1.84}, "Ti2": {"Vzz_1e21_V_per_m2": -4.3, "asymmetry": 0.9, "isotope": "49Ti", "quadrupole_coupling_size_MHz": 25.7, "highest_NQR_line_MHz": 5.03}, "Ti3": {"Vzz_1e21_V_per_m2": 1.41, "asymmetry": 0.77, "isotope": "49Ti", "quadrupole_coupling_size_MHz": 8.4, "highest_NQR_line_MHz": 1.69}, "O1": {"Vzz_1e21_V_per_m2": -1.99, "asymmetry": 0.04, "isotope": "17O", "quadrupole_coupling_size_MHz": 1.23, "highest_NQR_line_MHz": 0.369}, "O2": {"Vzz_1e21_V_per_m2": -1.09, "asymmetry": 0.78, "isotope": "17O", "quadrupole_coupling_size_MHz": 0.673, "highest_NQR_line_MHz": 0.185}, "O3": {"Vzz_1e21_V_per_m2": -1.25, "asymmetry": 0.34, "isotope": "17O", "quadrupole_coupling_size_MHz": 0.776, "highest_NQR_line_MHz": 0.228}, "O4": {"Vzz_1e21_V_per_m2": 0.86, "asymmetry": 0.26, "isotope": "17O", "quadrupole_coupling_size_MHz": 0.535, "highest_NQR_line_MHz": 0.158}, "O5": {"Vzz_1e21_V_per_m2": 1.34, "asymmetry": 0.77, "isotope": "17O", "quadrupole_coupling_size_MHz": 0.829, "highest_NQR_line_MHz": 0.228}, "O6": {"Vzz_1e21_V_per_m2": 2.26, "asymmetry": 0.26, "isotope": "17O", "quadrupole_coupling_size_MHz": 1.4, "highest_NQR_line_MHz": 0.414}, "O7": {"Vzz_1e21_V_per_m2": -2.88, "asymmetry": 0.75, "isotope": "17O", "quadrupole_coupling_size_MHz": 1.78, "highest_NQR_line_MHz": 0.492}}}, "structure": {"cell": {"a": 15.103, "b": 3.727, "c": 9.204, "beta": 98.97}, "sites": [["Na", "4i", 0.4618, 0, 0.2667], ["Ti", "4i", 0.1148, 0, 0.0956], ["Ti", "4i", 0.1655, 0, 0.4356], ["Ti", "4i", 0.227, 0, 0.7696], ["O", "2a", 0, 0, 0], ["O", "4i", 0.0699, 0, 0.2917], ["O", "4i", 0.1262, 0, 0.6141], ["O", "4i", 0.1625, 0, 0.9127], ["O", "4i", 0.2407, 0, 0.2464], ["O", "4i", 0.2974, 0, 0.571], ["O", "4i", 0.3557, 0, 0.8819]], "relaxed_in": "r²SCAN", "starting_structure": "a measured one from the Crystallography Open Database"}, "ground_state": {"method": "r²SCAN", "program": "dft", "energy_above_hull_meV_per_atom": 0, "magnetic_order": "none"}, "notes_on_the_results": {"notes": ["Where the asymmetry is near 1, Vzz's sign and axis say little."]}, "run_times": {"this_property": ["r²SCAN single point with electric field gradients (21 atoms, 150 k-points): 10 s on 16 vCPUs (AMD EPYC)."]}}